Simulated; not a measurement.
{"formula": "BaMgGeS4", "space_group": "Fdd2", "property": "electric field gradients and quadrupole couplings", "method": {"name": "r²SCAN+rVV10", "program": "dft", "known_error": "In our tests on 74 crystals, 83 quadrupole couplings of various elements lay typically 10% from the measured ones, and within 25% four times in five, though small ones can be far off."}, "notes": ["The gradients are for atoms at rest. Vzz is the tensor's principal value of largest size. A coupling is the size of eQVzz/h, for the isotope's tabulated quadrupole moment Q (Stone, IAEA, INDC(NDS)-0833, 2021). A site's number counts its element's sites in the structure's order.", "The remaining notes are on the crystal's structure and ground state.", "The gap in r²SCAN+rVV10 is typically 20 to 30% too narrow, by our tests."], "structure": {"cell": {"a": 21.175, "b": 21.765, "c": 12.59}, "sites": [["Ba", "8a", 0, 0, 0], ["Ba", "8a", 0, 0, 0.4906], ["Ba", "16b", 0.0033, 0.2485, 0.9954], ["Mg", "16b", 0.0764, 0.3745, 0.2832], ["Mg", "16b", 0.1107, 0.3763, 0.7525], ["Ge", "16b", 0.0684, 0.125, 0.206], ["Ge", "16b", 0.1116, 0.1253, 0.7468], ["S", "16b", 0.0257, 0.375, 0.6267], ["S", "16b", 0.032, 0.1239, 0.8596], ["S", "16b", 0.048, 0.1265, 0.3775], ["S", "16b", 0.0514, 0.3753, 0.0968], ["S", "16b", 0.1171, 0.206, 0.6384], ["S", "16b", 0.1176, 0.0457, 0.6363], ["S", "16b", 0.1195, 0.0441, 0.1404], ["S", "16b", 0.1199, 0.205, 0.1384]], "relaxed_in": "r²SCAN+rVV10", "starting_structure": "a guess, made by putting other elements into another crystal's structure, and relaxing or resizing it with learned potentials"}, "values": {"sites": {"Ba1": {"Vzz_1e21_V_per_m2": 6.6, "asymmetry": 0.32, "isotope": "137Ba", "quadrupole_coupling_size_MHz": 37.6, "highest_NQR_line_MHz": 19.1}, "Ba2": {"Vzz_1e21_V_per_m2": 7.66, "asymmetry": 0.45, "isotope": "137Ba", "quadrupole_coupling_size_MHz": 43.7, "highest_NQR_line_MHz": 22.6}, "Ba3": {"Vzz_1e21_V_per_m2": 6.99, "asymmetry": 0.38, "isotope": "137Ba", "quadrupole_coupling_size_MHz": 39.9, "highest_NQR_line_MHz": 20.4}, "Mg1": {"Vzz_1e21_V_per_m2": -1.53, "asymmetry": 0.07, "Vzz_axis": "at 13° to its shortest bond (to S)", "isotope": "25Mg", "quadrupole_coupling_size_MHz": 7.35, "highest_NQR_line_MHz": 2.2}, "Mg2": {"Vzz_1e21_V_per_m2": -1.46, "asymmetry": 0.05, "Vzz_axis": "at 18° to its shortest bond (to S)", "isotope": "25Mg", "quadrupole_coupling_size_MHz": 7.05, "highest_NQR_line_MHz": 2.11}, "Ge1": {"Vzz_1e21_V_per_m2": -2.04, "asymmetry": 0.37, "isotope": "73Ge", "quadrupole_coupling_size_MHz": 9.65, "highest_NQR_line_MHz": 1.59}, "Ge2": {"Vzz_1e21_V_per_m2": -1.72, "asymmetry": 0.53, "isotope": "73Ge", "quadrupole_coupling_size_MHz": 8.16, "highest_NQR_line_MHz": 1.33}, "S1": {"Vzz_1e21_V_per_m2": 13.3, "asymmetry": 0.15, "isotope": "33S", "quadrupole_coupling_size_MHz": 22.2, "highest_NQR_line_MHz": 11.2}, "S2": {"Vzz_1e21_V_per_m2": 14.3, "asymmetry": 0.11, "isotope": "33S", "quadrupole_coupling_size_MHz": 24.1, "highest_NQR_line_MHz": 12.1}, "S3": {"Vzz_1e21_V_per_m2": 15.0, "asymmetry": 0.09, "isotope": "33S", "quadrupole_coupling_size_MHz": 25.1, "highest_NQR_line_MHz": 12.6}, "S4": {"Vzz_1e21_V_per_m2": 13.7, "asymmetry": 0.18, "isotope": "33S", "quadrupole_coupling_size_MHz": 22.9, "highest_NQR_line_MHz": 11.5}, "S5": {"Vzz_1e21_V_per_m2": 13.9, "asymmetry": 0.16, "isotope": "33S", "quadrupole_coupling_size_MHz": 23.3, "highest_NQR_line_MHz": 11.7}, "S6": {"Vzz_1e21_V_per_m2": 14.0, "asymmetry": 0.15, "isotope": "33S", "quadrupole_coupling_size_MHz": 23.4, "highest_NQR_line_MHz": 11.8}, "S7": {"Vzz_1e21_V_per_m2": 13.8, "asymmetry": 0.23, "isotope": "33S", "quadrupole_coupling_size_MHz": 23.1, "highest_NQR_line_MHz": 11.7}, "S8": {"Vzz_1e21_V_per_m2": 13.8, "asymmetry": 0.21, "isotope": "33S", "quadrupole_coupling_size_MHz": 23.2, "highest_NQR_line_MHz": 11.7}}}, "ground_state": {"method": "r²SCAN+rVV10", "program": "dft", "energy_above_hull_meV_per_atom": 10, "magnetic_order": "none"}, "run_times": {"this_property": ["r²SCAN+rVV10 single point with electric field gradients (56 atoms, 3×3×3 k-mesh): 52 s on 16 vCPUs (AMD EPYC)."]}}